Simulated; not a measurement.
{"formula": "Ir2ZnIn", "space_group": "P4/mmm", "property": "Bader charges", "method": {"name": "r²SCAN, with Bader's analysis of the density", "program": "our DFT code", "known_error": "In our tests on over 100 crystals, our DFT code's and VASP's mean charges of an element differed by 0.01 e in the median, and by about 0.3 e at most, in perchlorates, where our DFT code's match a calculation with all the electrons."}, "notes": ["A Bader charge is not an oxidation state: in a salt it's usually smaller, and in an alloy it also counts how the atoms share the space.", "Our own script averages the atoms' charges, and gives any maximum of the density on a bond between two like atoms of a non-metal or metalloid to those atoms.", "Electrons between the atoms, as in an electride, count as an atom's unless the density has a maximum there.", "The values leave out spin–orbit coupling."], "values": {"mean_charges_e": {"Ir": -0.77, "Zn": 0.62, "In": 0.92}, "mean_basin_volumes_Å3": {"Ir": 18.7, "Zn": 9.9, "In": 13.1}}, "structure": {"cell": {"a": 3.117, "c": 6.219}, "sites": [["Ir", "2g", 0, 0, 0.2317], ["Zn", "1c", 0.5, 0.5, 0], ["In", "1d", 0.5, 0.5, 0.5]], "relaxed_in": "r²SCAN", "starting_structure": "a calculated one from the Alexandria database"}, "ground_state": {"method": "r²SCAN", "program": "our DFT code", "energy_above_hull_meV_per_atom": 51, "magnetic_order": "none"}, "run_times": {"this_property": ["Our DFT code, r²SCAN single point with Bader charges (4 atoms, 3,388 k-points): 18 s on 4 vCPUs (AMD EPYC)."]}}